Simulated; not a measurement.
{"formula": "NiAuBi", "space_group": "F-43m", "property": "Bader charges", "method": {"name": "r²SCAN, with Bader's analysis of the density", "program": "our DFT code", "known_error": "In our tests on over 100 crystals, our DFT code's and VASP's mean charges of an element differed by 0.01 e in the median, and by about 0.3 e at most, in perchlorates, where our DFT code's match a calculation with all the electrons."}, "notes": ["A Bader charge is not an oxidation state: in a salt it's usually smaller, and in an alloy it also counts how the atoms share the space.", "Our own script averages the atoms' charges, and gives any maximum of the density on a bond between two like atoms of a non-metal or metalloid to those atoms.", "Electrons between the atoms, as in an electride, count as an atom's unless the density has a maximum there.", "The values leave out spin–orbit coupling."], "structure": {"cell": {"a": 6.193}, "sites": [["Ni", "4a", 0, 0, 0], ["Au", "4c", 0.25, 0.25, 0.25], ["Bi", "4d", 0.75, 0.75, 0.75]], "relaxed_in": "r²SCAN", "starting_structure": "a calculated one from the Alexandria database"}, "values": {"mean_charges_e": {"Ni": 0.02, "Au": -0.51, "Bi": 0.49}, "mean_basin_volumes_Å3": {"Ni": 12.7, "Au": 23.3, "Bi": 23.3}}, "ground_state": {"method": "r²SCAN", "program": "our DFT code", "energy_above_hull_meV_per_atom": 68, "magnetic_order": "none"}, "run_times": {"this_property": ["Our DFT code, r²SCAN single point with Bader charges (3 atoms, 15×15×15 k-mesh): 11 s on 4 vCPUs (AMD EPYC)."]}}